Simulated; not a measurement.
{"formula": "Ba2SrSeO6", "space_group": "Fm-3m", "property": "effective masses", "method": {"name": "r²SCAN without spin–orbit coupling or phonons, as the bare bands' conductivity masses, averaged over each edge's carriers at 300 K", "program": "The DFT code and BoltzTraP2 26.3.1", "known_error": "In our tests against HSE06 with spin–orbit coupling, r²SCAN's mean masses were 8% off for the electrons of 12 semiconductors and 13% off for the holes of nine, which were mostly too light."}, "notes": ["The distance to the next band is the least at one k-point, among the states within 0.1 eV of the edge.", "The remaining notes are on the crystal's structure and ground state.", "The gap in r²SCAN is typically 20 to 30% too narrow, by our tests."], "values": {"electron_mass_mₑ": 0.55, "electron_density_of_states_mass_mₑ": 0.54, "effective_density_of_conduction_states_at_300_K_per_cm3": 9.9e+18, "conduction_bottom_at": "Γ", "distance_to_the_next_conduction_band_eV": 1.64, "hole_mass_mₑ": 2.9, "hole_density_of_states_mass_mₑ": 9.0, "effective_density_of_valence_states_at_300_K_per_cm3": 6.7e+20, "valence_top_at": "Γ", "distance_to_the_next_valence_band_eV": 0.0}, "structure": {"cell": {"a": 8.379}, "sites": [["Ba", "8c", 0.25, 0.25, 0.25], ["Sr", "4a", 0, 0, 0], ["Se", "4b", 0.5, 0.5, 0.5], ["O", "24e", 0.2838, 0, 0]], "relaxed_in": "r²SCAN", "starting_structure": "a calculated one from the Materials Project"}, "ground_state": {"method": "r²SCAN", "program": "dft", "energy_above_hull_meV_per_atom": 0, "magnetic_order": "none"}, "notes_on_the_results": {"notes": ["Three bands meet at the valence top."]}, "run_times": {"this_property": ["r²SCAN single point with band energies, 3 runs (10 atoms, 4×4×4 k-mesh): from 6 s (bands at 20 k-points) to 10 s (bands at 104 k-points) on 4 vCPUs (AMD EPYC), summing to 26 s.", "r²SCAN single point with band energies, 2 runs (10 atoms, 4×4×4 k-mesh, bands at 320 k-points): 4 to 9 s each on 16 vCPUs (AMD EPYC).", "BoltzTraP2, band interpolation and Boltzmann transport (10 atoms, 4 bands, 208 irreducible k-points): 6 s on 4 vCPUs (AMD EPYC).", "Together these used 5.6 vCPU-minutes."]}}